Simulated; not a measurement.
{"formula": "Tl2CoBr2F2", "space_group": "C2/m", "property": "one free layer's structure and bands, and the energy to peel it off the crystal", "method": {"name": "r²SCAN+U+rVV10 (U = 2.3 eV on Co), with HSE06 for the gap that is marked so", "program": "dft", "known_error": "Layers with moments or a Hubbard U are all but untested against measurement, and in our tests of r²SCAN+rVV10 on others its exfoliation energies lay within the wide scatter of measurements for three crystals and 35% under the one measurement for a fourth, the gaps of 11 monolayers were on average a fifth narrower than tunnelling spectra give on a substrate (which itself narrows them), and the ionisation energies of three dichalcogenides were within 0.15 eV of the usual values on a substrate, so that with the narrow gaps their affinities came out 0.4 to 0.6 eV too large, while wide-gap BN's ionisation energy was 1.5 eV too small. Those tests were all without HSE06."}, "notes": ["Energies are for each Å² that the layer has in the crystal.", "Here k is in the reciprocal vectors of the layer's cell.", "The layer's gap and levels depend on the Hubbard U, and on the program: in our tests on three such layers, two programs' gaps differed by 0.03 to 0.5 eV.", "The layer's other figures leave out spin–orbit coupling.", "The free layer keeps the order of spins that it has within the crystal, though the crystal as a whole is antiferromagnetic, and no other was tried.", "The layer was relaxed with about 14 Å of vacuum between its images, keeping its symmetry, and wasn't tested for distortions or unstable vibrations. Its cell is converged to about 0.3% by its stress, with any steps made between relaxations in fixed cells.", "The space group and the ground state are the bulk crystal's, as are the sizes of the errors in the later notes, though their warnings about the method hold for the layer too.", "The remaining notes are on the crystal's structure and ground state.", "In our tests on five chlorides and bromides, the gap in r²SCAN with a U was up to 1.5 eV too narrow. We have tested no fluoride, whose gap may be several eV too narrow.", "r²SCAN+U+rVV10 can choose the wrong magnetic order, or give one to a crystal that really has none."], "caution": "Some of these results are doubtful; see the notes after them.", "values": {"exfoliation_energy_meV_per_Å2": 21.2, "exfoliation_energy_meV_per_atom": 74, "layer_band_gap_eV": 3.07, "layer_gap_is_direct": null, "layer_least_direct_gap_within_one_spin_eV": 3.13, "layer_least_direct_gap_at": "a point near k = (0.32, 0.34)", "layer_band_gap_hse06_eV": 3.86, "layer_band_gap_with_spin_orbit_eV": 3.02, "layer_ionisation_energy_eV": 5.97, "layer_electron_affinity_eV": 2.9, "layer_magnetic_order": "ferromagnetic", "layer_net_moment_μB_per_formula_unit": 3.0, "layer_thickness_between_outermost_nuclei_Å": 3.73, "layer_strain_when_freed_percent": {"least": -1.8, "greatest": -1.3}, "layer_spacing_in_the_crystal_Å": 6.6, "shortest_contact_between_layers_Å": 3.6}, "structure": {"free_layer": {"layer_group_in_its_standard_setting": "c2/m11", "cell": {"a": 3.838, "b": 6.434, "gamma": 107.35}, "columns": ["element", "x", "y", "height_Å", "moment_within_its_sphere_μB"], "atoms": [["Tl", 0.2365, 0.473, -1.865, 0.0], ["Tl", 0.7635, 0.527, 1.865, 0.0], ["Co", 0.5, 0.0, 0.0, -2.55], ["Br", 0.9667, 0.9334, -1.762, -0.06], ["Br", 0.0333, 0.0666, 1.762, -0.06], ["F", 0.6594, 0.3187, -0.383, -0.03], ["F", 0.3406, 0.6813, 0.383, -0.03]], "relaxed_in": "r²SCAN+U+rVV10 (U = 2.3 eV on Co)"}, "bulk_crystal": {"cell": {"a": 12.507, "b": 3.89, "c": 7.864, "beta": 122.93}, "sites": [["Tl", "4i", 0.1723, 0, 0.7198], ["Co", "2a", 0, 0, 0], ["Br", "4i", 0.4412, 0, 0.7328], ["F", "4i", 0.1745, 0, 0.0603]], "relaxed_in": "r²SCAN+U+rVV10 (U = 2.3 eV on Co)", "starting_structure": "a calculated one from the Alexandria database"}}, "ground_state": {"method": "r²SCAN+U+rVV10", "program": "dft", "energy_above_hull_meV_per_atom": 70, "magnetic_order": "antiferromagnetic"}, "notes_on_the_results": {"notes": ["The layer's gap comes out indirect, with its valence top at a point near k = (0.27, 0.36) and its conduction bottom at k = (0.5, 0), but by under 0.1 eV, too little for the method to settle.", "In HSE06, by the DFT code, at the same positions and without spin–orbit coupling, the layer's gap is 3.86 eV. The crystal's gap in HSE06 is 3.77 eV.", "In the DFT code's r²SCAN+U+rVV10, the layer's gap is 3.02 eV with spin–orbit coupling and 3.07 eV without. The run with the coupling was started with the spins along the layer's normal.", "Its electrons with a Hubbard U keep the orbitals that they fill in the crystal.", "The shortest contact between the crystal's layers is Tl–Br, which may be partly a chemical bond, unlike those in the van der Waals crystals of our tests."]}, "run_times": {"this_property": ["r²SCAN+U+rVV10 single point, 9 runs (14 atoms, 72 k-points, spin-polarised): 11 s to 1.9 min each on 16 vCPUs (Intel Xeon), summing to 7.2 min.", "r²SCAN+U+rVV10 single point, 2 runs (7 atoms, 36 k-points, spin-polarised, cell with vacuum): 36 to 53 s each on 4 vCPUs (Intel Xeon).", "r²SCAN+U+rVV10 relaxation in a fixed cell, 4 runs (7 atoms, 36 k-points, spin-polarised, cell with vacuum): from 21 s (5 steps) to 41 s (4 steps) on 16 vCPUs (Intel Xeon), summing to 2.1 min.", "r²SCAN+U+rVV10 single point with band energies, 4 runs (7 atoms, 36 k-points, spin-polarised, cell with vacuum): from 18 s (bands at 37 k-points) to 94 s (bands at 62 k-points) on 16 vCPUs (Intel Xeon), summing to 3.0 min.", "r²SCAN+U+rVV10 single point with band energies (7 atoms, 15 k-points, bands at 19 k-points, spin-polarised, cell with vacuum): 20 s on 4 vCPUs (Intel Xeon).", "HSE06 single point with band energies, 2 runs (spin-polarised): 42 s (7 atoms, 15 k-points, bands at 4 k-points, cell with vacuum) and 54 s (14 atoms, 36 k-points, bands at 5 k-points) on 16 vCPUs (Intel Xeon).", "r²SCAN+U+rVV10+SOC single point with band energies (7 atoms, 15 k-points, bands at 19 k-points, cell with vacuum): 26 s on 16 vCPUs (Intel Xeon).", "Together these used 3.9 vCPU-hours."]}}